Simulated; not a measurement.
{"molecule": "WF5(OiPr)", "what": "How pentafluoro(isopropoxo)tungsten ionises, takes up an electron and breaks into ions, in the gas", "formula": "C3H7F5OW", "ligands": {"OiPr": "isopropoxo"}, "about": "Each species is calculated as one molecule in vacuum, in its lowest form found. Molecules are chosen to fill series, and some have never been made.", "series": ["The ions of WF5X, in the gas", "Ions by the loss of F from WF5X, in the gas", "Ions by the loss of X from WF5X, in the gas"], "method": {"program": "PySCF 2.15.1, with density fitting. Our own code converges most of its orbitals, by direct minimisation, moves the atoms, and does some of its sums in a faster order.", "structures": "Relaxed in ωB97X-D3(BJ) and def2-TZVP (def2-SVP on C and H past 12 atoms), with core potentials beyond Kr, and with diffuse s and p functions for an anion. Differences of its forces gave the harmonic vibrations. Hirshfeld's charges and spins rest on spherical, spin-restricted Hartree–Fock atoms in their ground configurations, with fractional fillings.", "search": "A neutral's shapes, conformers and spins were searched with the learned potential OrbMol-v2, and then with DFT. Each ion was relaxed in its likely spins, first in def2-SVP, from the neutral's structure, from forms that the potential proposed and, with up to 8 atoms, from stretched and bent ones. It's the lowest form that any start reached, even if its bonds changed. Other isomers weren't searched for, and may lie lower.", "energies": "Differences of single points on those structures, with all electrons and scalar relativity (X2C), in x2c-TZVPPall with diffuse s, p and d functions (on H, x2c-TZVPall with a diffuse s). Each electronic state is the lowest found in ωB97X-D3(BJ), and the other methods start from it. Open shells are unrestricted, and so is a singlet where that was found to lower it. The main method is ωB97M-V, whose VV10 term is added after convergence, and B2GP-PLYP is a double hybrid. Each species has the spin that is lowest in ωB97M-V, unless all three other functionals put another lower. PBE0, and r²SCAN more so, tend to spread a hole or an extra electron too widely, which makes such ions too stable. An anion counts only if it holds its electron, in ωB97M-V and at its own structure, since the energy of one that doesn't depends on the basis.", "shared_terms": "Every method's value includes the same spin–orbit shift, from two-component X2C with Boettger's screening, in a split-valence basis, with 30% exact and 70% non-collinear Slater exchange, whose spin part is scaled where a transition metal's spin would otherwise change. In tests that scaling itself lowered a state by up to 0.14 eV (2% of an ionisation energy), and which states had it isn't recorded. The shift can also miss much of a degenerate level's lowering, which matters most in small radicals of heavy metals. Adiabatic values and thresholds are for 0 K, with the same unscaled zero-point energies. Vertical ones have none. An affinity is positive where the anion lies below the neutral.", "neutrals_whose_search_was_refined_in_PBE0-D3(BJ)_in_dft": ["WF5(OiPr)", "WF5", "OiPr"]}, "checks_against_measurements": ["On 24 measured vertical ionisation energies of transition metals' compounds (d⁰ and d¹⁰ halides and oxides, metallocenes and two carbonyls), ωB97M-V is off by a mean of 0.22 eV (2.3%), which passes the limit of 5% that was set beforehand, as do its trends. It had no case like this one, so this counts as unchecked.", "On 23 measured adiabatic ionisation energies of transition metals' compounds (small oxides, carbonyls, Cp compounds and three monofluorides), ωB97M-V is off by a mean of 0.22 eV (2.9%), which passes the limit of 5% that was set beforehand, as do its trends. It had no case like this one, so this counts as unchecked.", "On 36 measured adiabatic electron affinities of transition metals' compounds (mostly oxides and carbonyls, with only two halides), ωB97M-V is off by a mean of 0.20 eV (9.8%), which passes the limit of 12% that was set beforehand, as do its trends. It had no case like this one, so this counts as unchecked.", "On 14 measured vertical detachment energies (two thirds of them of metal halides' closed-shell anions), ωB97M-V is off by a mean of 0.13 eV (2.7%), but that is too few to judge. It gave no value for 1 more. Its mean signed error is -2.0%, and its largest is 0.22 eV. Its differences between related molecules are 17% off, and 5 of the 5 that are clearly not zero have the right sign. The other methods' mean errors are PBE0-D3(BJ) 11.1% on 14, r²SCAN-D4 15.0% on 14, B2GP-PLYP-D3(BJ) 5.4% on 14, CCSD(T) 1.2% on 14.", "On 16 measured thresholds of dissociative ionisation (of halomethanes, three hydrides and three carbonyls), ωB97M-V is off by a mean of 0.25 eV (2.1%), which passes the limit of 3% that was set beforehand, as do its trends. It had no case like this one, so this counts as unchecked.", "Vertical affinities and the other thresholds have no check of their own."], "check_of_the_search": "120 of these molecules, of up to 25 atoms, were drawn at random and calculated again from other starts, with twice the search. Of 63 main-group ones, 59 kept their ionisation energies and adiabatic affinity within 0.05 eV (about 0.5% of an ionisation energy), and in 1 a value changed by over 0.2 eV or only one search found the ion. Of 57 with a transition metal, 54 kept their ionisation energies and adiabatic affinity within 0.05 eV (about 0.5% of an ionisation energy), and in none a value changed by over 0.2 eV or only one search found the ion.", "check_in_a_second_code": "Psi4 1.11 repeated ωB97M-V's single points for 56 small molecules drawn at random, from its own first guess and with no search for the electronic state. Of 99 adiabatic ionisation energies and affinities, 88 agree within 0.02 eV (about 0.2% of an ionisation energy, or 1% of an affinity), and 9 differ by over 0.1 eV. In 8 of those Psi4's total energies are the higher, as they would be if it stopped in a higher state. The median difference is 0.3 meV. ", "ionisation": {"vertical_ionisation_energy": {"eV": {"ωB97M-V": 11.97, "PBE0-D3(BJ)": 11.73, "r²SCAN-D4": 11.41, "B2GP-PLYP-D3(BJ)": 12.1}, "agreement": "They agree on its sign, and span 0.69 eV (6% of ωB97M-V's).", "of_which_eV": {"spin–orbit": 0.0}}, "adiabatic_ionisation_energy": {"eV": {"ωB97M-V": 10.57, "PBE0-D3(BJ)": 10.47, "r²SCAN-D4": 10.29, "B2GP-PLYP-D3(BJ)": 10.69}, "agreement": "They agree on its sign, and span 0.40 eV (4% of ωB97M-V's).", "of_which_eV": {"zero-point": -0.08, "spin–orbit": 0.0}}, "the_ion's_relaxation_from_the_neutral's_structure_in_ωB97M-V_eV": -1.31, "the_orbital_that_is_emptied_in_ωB97M-V": {"percent_on": {"O 2p": 41, "C 2p": 32, "H 1s": 11, "F 2p": 9, "W 5d": 4}, "rms_radius_Å": 1.8, "without_that_electron_it_is_a": "doublet"}}, "attachment": {"vertical_electron_affinity": {"eV": {"ωB97M-V": 1.97, "PBE0-D3(BJ)": 1.75, "r²SCAN-D4": 1.39, "B2GP-PLYP-D3(BJ)": 1.7}, "agreement": "They agree on its sign, and span 0.58 eV (29% of ωB97M-V's).", "of_which_eV": {"spin–orbit": 0.13}}, "adiabatic_electron_affinity": {"eV": {"ωB97M-V": 2.54, "PBE0-D3(BJ)": 2.26, "r²SCAN-D4": 1.99, "B2GP-PLYP-D3(BJ)": 2.28}, "agreement": "They agree on its sign, and span 0.55 eV (22% of ωB97M-V's).", "of_which_eV": {"zero-point": 0.07, "spin–orbit": 0.09}}, "anion's_vertical_detachment_energy": {"eV": {"ωB97M-V": 3.17, "PBE0-D3(BJ)": 2.9, "r²SCAN-D4": 2.5, "B2GP-PLYP-D3(BJ)": 2.8}, "agreement": "They agree on its sign, and span 0.67 eV (21% of ωB97M-V's).", "of_which_eV": {"spin–orbit": 0.13}}, "the_ion's_relaxation_from_the_neutral's_structure_in_ωB97M-V_eV": -0.53, "the_extra_electron's_orbital_in_the_relaxed_anion_in_ωB97M-V": {"percent_on": {"W 5d": 66, "F 2p": 26, "beyond the free atoms' filled and partly filled shells": 7}, "rms_radius_Å": 1.3, "without_that_electron_it_is_a": "singlet"}}, "breaking": {"a_threshold_is": "The least energy that an electron has to bring, for two parts at rest in their lowest forms. An ion can appear later than that, since no barrier or rate of breaking is calculated, and attachment happens only at the molecule's resonances, which aren't calculated either. A negative threshold means that the step gives out energy. To break a bond into neutrals or an ion pair, an electron usually has to excite the molecule first, which can take several eV more than the energy given. Only the breaks that are listed were calculated, and another, such as one within a ligand or the loss of H2 or HX, may need less.", "breaks": [{"parts": [{"species": "WF4(OiPr)", "name": "tetrafluoro(isopropoxo)tungsten", "spins": {"WF4(OiPr)": "doublet", "WF4(OiPr)⁺": "singlet", "WF4(OiPr)⁻": "triplet"}, "in_ωB97M-V_eV": {"adiabatic ionisation energy": 7.68, "adiabatic electron affinity": 1.77}}, {"species": "F", "name": "fluorine atom", "spins": {"F": "doublet", "F⁺": "triplet", "F⁻": "singlet"}, "in_ωB97M-V_eV": {"adiabatic ionisation energy": 17.43, "adiabatic electron affinity": 3.34}}], "thresholds": [{"bond dissociation energy at 0 K": "WF5(OiPr) → WF4(OiPr) + F", "eV": {"ωB97M-V": 4.86, "PBE0-D3(BJ)": 4.92, "r²SCAN-D4": 5.32, "B2GP-PLYP-D3(BJ)": 5.04}, "agreement": "They agree on its sign, and span 0.46 eV (9% of ωB97M-V's).", "of_which_eV": {"zero-point": -0.09, "spin–orbit": -0.09}}, {"dissociative ionisation": "e⁻ + WF5(OiPr) → WF4(OiPr)⁺ + F + 2 e⁻", "eV": {"ωB97M-V": 12.54, "PBE0-D3(BJ)": 12.42, "r²SCAN-D4": 12.58, "B2GP-PLYP-D3(BJ)": 12.46}, "agreement": "They agree on its sign, and span 0.16 eV (1% of ωB97M-V's).", "of_which_eV": {"zero-point": -0.08, "spin–orbit": -0.03}, "dissociation_energy_of_WF5(OiPr)⁺_into_these_in_ωB97M-V_eV": 1.97}, {"dissociative ionisation": "e⁻ + WF5(OiPr) → WF4(OiPr) + F⁺ + 2 e⁻", "eV": {"ωB97M-V": 22.29, "PBE0-D3(BJ)": 22.35, "r²SCAN-D4": 22.85, "B2GP-PLYP-D3(BJ)": 22.41}, "agreement": "They agree on its sign, and span 0.56 eV (3% of ωB97M-V's).", "of_which_eV": {"zero-point": -0.09, "spin–orbit": -0.09}, "dissociation_energy_of_WF5(OiPr)⁺_into_these_in_ωB97M-V_eV": 11.71}, {"dissociative attachment": "e⁻ + WF5(OiPr) → WF4(OiPr)⁻ + F", "eV": {"ωB97M-V": 3.09, "PBE0-D3(BJ)": 3.35, "r²SCAN-D4": 3.97, "B2GP-PLYP-D3(BJ)": 3.43}, "agreement": "They agree on its sign, and span 0.88 eV (28% of ωB97M-V's).", "of_which_eV": {"zero-point": -0.15, "spin–orbit": -0.05}, "dissociation_energy_of_WF5(OiPr)⁻_into_these_in_ωB97M-V_eV": 5.63}, {"dissociative attachment": "e⁻ + WF5(OiPr) → WF4(OiPr) + F⁻", "eV": {"ωB97M-V": 1.52, "PBE0-D3(BJ)": 1.7, "r²SCAN-D4": 2.04, "B2GP-PLYP-D3(BJ)": 1.68}, "agreement": "They agree on its sign, and span 0.52 eV (34% of ωB97M-V's).", "of_which_eV": {"zero-point": -0.09, "spin–orbit": -0.09}, "dissociation_energy_of_WF5(OiPr)⁻_into_these_in_ωB97M-V_eV": 4.06}, {"ion pair": "e⁻ + WF5(OiPr) → WF4(OiPr)⁺ + F⁻ + e⁻", "eV": {"ωB97M-V": 9.2, "PBE0-D3(BJ)": 9.2, "r²SCAN-D4": 9.29, "B2GP-PLYP-D3(BJ)": 9.11}, "agreement": "They agree on its sign, and span 0.18 eV (2% of ωB97M-V's).", "of_which_eV": {"zero-point": -0.08, "spin–orbit": -0.03}}]}, {"parts": [{"species": "WF5", "name": "tungsten pentafluoride", "spins": {"WF5": "doublet", "WF5⁺": "singlet", "WF5⁻": "triplet"}, "in_ωB97M-V_eV": {"adiabatic ionisation energy": 9.18, "adiabatic electron affinity": 2.35}}, {"species": "OiPr", "name": "isopropoxyl radical", "spins": {"OiPr": "doublet", "OiPr⁺": "singlet", "OiPr⁻": "singlet"}, "in_ωB97M-V_eV": {"adiabatic ionisation energy, to OiPr⁺ (rearranged)": 5.56, "adiabatic electron affinity": 1.72}, "notes": ["OiPr⁺ has 1 stretched or broken C–H bond (1.89 Å) and 1 new O–H contact at a bonding distance (0.98 Å).", "In the search's def2-SVP, the lowest form with the neutral's bonds is a triplet 4.2 eV higher, which may not be a minimum."]}], "thresholds": [{"bond dissociation energy at 0 K": "WF5(OiPr) → WF5 + OiPr", "eV": {"ωB97M-V": 3.87, "PBE0-D3(BJ)": 3.94, "r²SCAN-D4": 4.22, "B2GP-PLYP-D3(BJ)": 4.25}, "agreement": "They agree on its sign, and span 0.38 eV (10% of ωB97M-V's).", "of_which_eV": {"zero-point": -0.15, "spin–orbit": -0.11}}, {"dissociative ionisation": "e⁻ + WF5(OiPr) → WF5⁺ + OiPr + 2 e⁻", "eV": {"ωB97M-V": 13.05, "PBE0-D3(BJ)": 12.94, "r²SCAN-D4": 12.92, "B2GP-PLYP-D3(BJ)": 13.25}, "agreement": "They agree on its sign, and span 0.33 eV (3% of ωB97M-V's).", "of_which_eV": {"zero-point": -0.09, "spin–orbit": -0.04}, "dissociation_energy_of_WF5(OiPr)⁺_into_these_in_ωB97M-V_eV": 2.48}, {"dissociative ionisation": "e⁻ + WF5(OiPr) → WF5 + OiPr⁺ (rearranged) + 2 e⁻", "eV": {"ωB97M-V": 9.43, "PBE0-D3(BJ)": 9.59, "r²SCAN-D4": 9.9, "B2GP-PLYP-D3(BJ)": 9.85}, "agreement": "They agree on its sign, and span 0.47 eV (5% of ωB97M-V's).", "of_which_eV": {"zero-point": -0.1, "spin–orbit": -0.11}, "dissociation_energy_of_WF5(OiPr)⁺_into_these_in_ωB97M-V_eV": -1.14}, {"dissociative attachment": "e⁻ + WF5(OiPr) → WF5⁻ + OiPr", "eV": {"ωB97M-V": 1.52, "PBE0-D3(BJ)": 1.69, "r²SCAN-D4": 2.09, "B2GP-PLYP-D3(BJ)": 1.98}, "agreement": "They agree on its sign, and span 0.57 eV (37% of ωB97M-V's).", "of_which_eV": {"zero-point": -0.18, "spin–orbit": -0.05}, "dissociation_energy_of_WF5(OiPr)⁻_into_these_in_ωB97M-V_eV": 4.06}, {"dissociative attachment": "e⁻ + WF5(OiPr) → WF5 + OiPr⁻", "eV": {"ωB97M-V": 2.14, "PBE0-D3(BJ)": 2.31, "r²SCAN-D4": 2.55, "B2GP-PLYP-D3(BJ)": 2.48}, "agreement": "They agree on its sign, and span 0.41 eV (19% of ωB97M-V's).", "of_which_eV": {"zero-point": -0.2, "spin–orbit": -0.11}, "dissociation_energy_of_WF5(OiPr)⁻_into_these_in_ωB97M-V_eV": 4.68}, {"ion pair": "e⁻ + WF5(OiPr) → WF5⁻ + OiPr⁺ (rearranged) + e⁻", "eV": {"ωB97M-V": 7.08, "PBE0-D3(BJ)": 7.35, "r²SCAN-D4": 7.78, "B2GP-PLYP-D3(BJ)": 7.57}, "agreement": "They agree on its sign, and span 0.70 eV (10% of ωB97M-V's).", "of_which_eV": {"zero-point": -0.13, "spin–orbit": -0.05}}]}], "notes": ["In ωB97M-V the lowest dissociative ionisation here is e⁻ + WF5(OiPr) → WF5 + OiPr⁺ (rearranged) + 2 e⁻, at 9.43 eV. It's the lowest in the other methods too.", "Of the thresholds given, the lowest whose ion keeps its own bonds is e⁻ + WF5(OiPr) → WF4(OiPr)⁺ + F + 2 e⁻, at 12.54 eV.", "In ωB97M-V the form found of WF5(OiPr)⁺ lies 1.14 eV above WF5 and OiPr⁺ (rearranged), so it's at best metastable, and a loose complex of those would be lower.", "In ωB97M-V the lowest dissociative attachment here is e⁻ + WF5(OiPr) → WF5⁻ + OiPr, at 1.52 eV. Another is lower in r²SCAN-D4 and B2GP-PLYP-D3(BJ)."]}, "structures": [{"species": "WF5(OiPr)", "spin": "singlet", "in_ωB97X-D3(BJ)": {"parts": [{"part": "W", "count": 1, "Hirshfeld_charge_e": 0.93}, {"part": "F", "count": 3, "distances_Å": {"W–F": 1.847}, "Hirshfeld_charge_e": -0.19}, {"part": "F", "count": 2, "distances_Å": {"W–F": 1.857}, "Hirshfeld_charge_e": -0.2}, {"part": "OiPr", "count": 1, "distances_Å": {"W–O": 1.803}, "Hirshfeld_charge_e": 0.06}], "angles_degrees": {"F–W–F": [86, 87, 88, 89, 91, 92, 174, 178], "F–W–O": [88, 92, 94, 95, 173]}, "zero_point_energy_eV": 3.034, "atoms_Å": "W 0.000 0.000 0.000; F 0.798 -0.229 -1.650; F 1.548 0.826 0.606; F -0.599 1.694 -0.462; F -0.836 0.300 1.636; F -1.569 -0.682 -0.709; C 2.219 -2.428 2.128; C 0.746 -2.485 1.760; C 0.250 -3.866 1.366; O 0.530 -1.596 0.651; H 2.524 -1.396 2.359; H 2.402 -3.053 3.015; H 2.838 -2.804 1.300; H 0.129 -2.073 2.578; H -0.810 -3.833 1.076; H 0.357 -4.553 2.220; H 0.838 -4.260 0.523"}}, {"species": "WF5(OiPr)⁺", "spin": "doublet", "⟨S²⟩_in_ωB97M-V": 0.76, "starts_relaxed": {"by the learned potential": 23, "by DFT": 3}, "in_ωB97X-D3(BJ)": {"parts": [{"part": "W", "count": 1, "Hirshfeld_charge_e": 1.06, "Hirshfeld_spin": 0.01}, {"part": "F", "count": 2, "distances_Å": {"W–F": 1.824}, "Hirshfeld_charge_e": -0.13, "Hirshfeld_spin": 0.01}, {"part": "F", "count": 1, "distances_Å": {"W–F": 1.812}, "Hirshfeld_charge_e": -0.11, "Hirshfeld_spin": 0.0}, {"part": "F", "count": 1, "distances_Å": {"W–F": 1.795}, "Hirshfeld_charge_e": -0.08, "Hirshfeld_spin": 0.0}, {"part": "F", "count": 1, "distances_Å": {"W–F": 1.836}, "Hirshfeld_charge_e": -0.14, "Hirshfeld_spin": 0.0}, {"part": "OiPr", "count": 1, "distances_Å": {"W–O": 2.034}, "Hirshfeld_charge_e": 0.53, "Hirshfeld_spin": 0.96}], "angles_degrees": {"F–W–F": [89, 90, 92, 96, 167, 172], "F–W–O": [83, 84, 88, 176]}, "zero_point_energy_eV": 2.949, "atoms_Å": "W 0.000 0.000 0.000; F 0.984 1.521 0.211; F -0.623 -1.699 -0.169; F -0.207 -0.100 1.797; F -1.564 0.817 -0.334; F 0.442 0.000 -1.782; C 3.596 -2.477 -0.018; C 2.738 -1.375 -0.589; C 3.705 0.000 -0.826; O 1.794 -0.928 0.237; H 4.412 -2.724 -0.710; H 4.008 -2.199 0.963; H 2.959 -3.368 0.112; H 2.363 -1.513 -1.624; H 4.084 0.281 0.163; H 4.479 -0.391 -1.500; H 3.083 0.773 -1.290"}}, {"species": "WF5(OiPr)⁻", "spin": "doublet", "⟨S²⟩_in_ωB97M-V": 0.75, "starts_relaxed": {"by the learned potential": 23, "by DFT": 3}, "in_ωB97X-D3(BJ)": {"parts": [{"part": "W", "count": 1, "Hirshfeld_charge_e": 0.68, "Hirshfeld_spin": 0.79}, {"part": "F", "count": 2, "distances_Å": {"W–F": 1.923}, "Hirshfeld_charge_e": -0.3, "Hirshfeld_spin": 0.05}, {"part": "F", "count": 2, "distances_Å": {"W–F": 1.942}, "Hirshfeld_charge_e": -0.3, "Hirshfeld_spin": 0.05}, {"part": "F", "count": 1, "distances_Å": {"W–F": 1.889}, "Hirshfeld_charge_e": -0.26, "Hirshfeld_spin": 0.0}, {"part": "OiPr", "count": 1, "distances_Å": {"W–O": 1.869}, "Hirshfeld_charge_e": -0.21, "Hirshfeld_spin": 0.0}], "angles_degrees": {"F–W–F": [88, 89, 90, 91, 176, 179], "F–W–O": [86, 90, 94, 95, 174]}, "zero_point_energy_eV": 2.968, "atoms_Å": "W 0.000 0.000 0.000; F 0.938 -0.061 -1.678; F 1.586 0.718 0.861; F -0.548 1.777 -0.333; F -0.948 0.086 1.695; F -1.601 -0.579 -0.906; C 2.160 -2.284 2.159; C 0.697 -2.395 1.740; C 0.229 -3.838 1.585; O 0.513 -1.722 0.512; H 2.454 -1.225 2.207; H 2.315 -2.749 3.147; H 2.807 -2.791 1.424; H 0.066 -1.885 2.490; H -0.823 -3.864 1.263; H 0.321 -4.381 2.540; H 0.837 -4.357 0.825"}}], "run_times": ["ωB97X-D3(BJ) relaxations of a neutral species, with its vibrations, and its single points in four functionals and with spin–orbit coupling, and its ions at that structure, its Hartree–Fock orbitals and its dipole in small fields, in PySCF (17 atoms): 1,262 s on 16 vCPUs (AMD EPYC).", "search over the ions' shapes, conformers and spins, with the learned potential OrbMol-v2, 4 runs (6 to 17 atoms): 31 to 121 s each on 4 vCPUs (AMD EPYC).", "ωB97X-D3(BJ) relaxations of a cation, with its vibrations, and its single points in four functionals and with spin–orbit coupling, in PySCF (17 atoms): 1,446 s on 16 vCPUs (AMD EPYC).", "ωB97X-D3(BJ) relaxations of an anion, with its vibrations, and its single points in four functionals and with spin–orbit coupling, in PySCF (17 atoms): 1,706 s on 16 vCPUs (AMD EPYC).", "search over shapes, conformers and spins, with the learned potential OrbMol-v2 (16 atoms): 41 s on 4 vCPUs (AMD EPYC).", "ωB97X-D3(BJ) relaxations of a neutral species, with its vibrations, and its single points in four functionals and with spin–orbit coupling, and its ions at that structure, its Hartree–Fock orbitals and its dipole in small fields, in PySCF, 2 runs (6 to 16 atoms): 899 to 3,125 s each on 8 vCPUs (AMD EPYC).", "ωB97X-D3(BJ) relaxations of a cation, with its vibrations, and its single points in four functionals and with spin–orbit coupling, in PySCF, 2 runs (6 to 16 atoms): 441 to 1,003 s each on 8 vCPUs (AMD EPYC).", "ωB97X-D3(BJ) relaxations of an anion, with its vibrations, and its single points in four functionals and with spin–orbit coupling, in PySCF, 2 runs (6 to 16 atoms): 1,505 to 2,670 s each on 8 vCPUs (AMD EPYC).", "ωB97X-D3(BJ) relaxations of a neutral species, with its vibrations, and its single points in four functionals and with spin–orbit coupling, and its ions at that structure, its Hartree–Fock orbitals and its dipole in small fields, in PySCF, 2 runs (1 to 11 atoms): 14 to 657 s each on 4 vCPUs (AMD EPYC).", "ωB97X-D3(BJ) relaxations of a cation, with its vibrations, and its single points in four functionals and with spin–orbit coupling, in PySCF, 2 runs (1 to 11 atoms): 10 to 291 s each on 4 vCPUs (AMD EPYC).", "ωB97X-D3(BJ) relaxations of an anion, with its vibrations, and its single points in four functionals and with spin–orbit coupling, in PySCF, 2 runs (1 to 11 atoms): 13 to 451 s each on 4 vCPUs (AMD EPYC)."]}